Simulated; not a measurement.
{"formula": "Cs2KNpF6", "space_group": "R-3m", "property": "orbital make-up of the electronic states", "method": {"name": "r²SCAN+U (U = 1 eV on Np), with Löwdin's projections of the states", "program": "dft", "known_error": "We haven't tested it with a U on an f shell, and without a U another choice of orbitals often changes a share by 10 to 60% of itself, and typically moves a centre by 0.1 eV, or by 0.3 for an early metal's d and 0.7 for a metal's p."}, "notes": ["The DFT code projects the states on free atoms' orbitals, made orthogonal by Löwdin's method, and our own script averages over energy, so counts and shares are approximate.", "A shell's centre is the mean energy of the middle 80% of its filled states, over all its element's atoms, and its marks are the means around their 10% and 90% points. Its count includes its share of the bonds, so a formally empty shell has one too.", "What a shell has below the lowest energy that is counted, as in the 2s bands of N, O and F, is left out, so its count can be short.", "Energies are from the valence-band top, and states are counted down to −12 eV, or −17 for Cs 5p and K 3p. A shell may have gaps between its marks, so its centre is a mean and needn't be a level. Weight in a distant band can pull a mark far out, and the centre too.", "The U lowers the filled states of the shell that it acts on and raises the empty ones, so these figures depend on its size.", "In reality the 5f states of Np are much changed by spin–orbit coupling and by correlation, which are left out, so their figures are only a rough guide.", "The shares of the highest filled and the lowest empty state are means over any states that are degenerate with them. Those within 0.3 eV can differ, since a flatter band nearby can outweigh that state.", "The empty d shell of Cs isn't projected on, so the other atoms' shares take in part of that weight.", "The d shell of Np is wide enough to take in part of the neighbours' states, so its weight in the filled states can be too high.", "These states are calculated without spin–orbit coupling, which would split Cs 5p.", "The remaining notes are on the crystal's structure and ground state.", "The ground state's moments on neptunium are the spins alone, without the orbital moments that spin–orbit coupling brings. The real moments on neptunium, and their order, may be quite different, or they may vanish.", "With spin–orbit coupling a gap in r²SCAN+U is usually too narrow, so it needn't be nearer the real one than the gap without.", "r²SCAN+U can choose the wrong magnetic order, or give one to a crystal that really has none."], "caution": "Some of these results are doubtful; see the notes after them.", "values": {"filled_shells": {"Cs 5p": {"electrons_per_atom": 5.9, "centre_eV": -10.05, "lower_mark_eV": -10.2, "upper_mark_eV": -9.9}, "K 3p": {"electrons_per_atom": 6.0, "centre_eV": -13.86, "lower_mark_eV": -13.9, "upper_mark_eV": -13.8}, "Np 6d": {"electrons_per_atom": 1.0, "centre_eV": -6.3, "lower_mark_eV": -8.3, "upper_mark_eV": -6.0}, "Np 5f": {"electrons_per_atom": 4.2, "centre_eV": -0.26, "lower_mark_eV": -3.1, "upper_mark_eV": 0.0}, "F 2p": {"electrons_per_atom": 5.6, "centre_eV": -5.77, "lower_mark_eV": -6.4, "upper_mark_eV": -5.3}}, "shares_within_0.3_eV_of_the_valence_band_top_percent": {"Np 5f": 95, "F 2p": 5, "the rest": 1}, "shares_within_0.3_eV_of_the_conduction_band_bottom_percent": {"Np 6d": 2, "F 2p": 1, "the rest": 97}, "shares_of_the_highest_filled_state_percent": {"Np 5f": 93, "F 2p": 6, "the rest": 1}, "shares_of_the_lowest_empty_state_percent": {"Np 6d": 2, "the rest": 98}, "other_spins_edge_below_the_valence_band_top_eV": 5.07, "other_spins_edge_above_the_conduction_band_bottom_eV": 0.1, "top_and_bottom_have_opposite_spins": false}, "structure": {"cell": {"a": 6.812, "c": 16.984}, "sites": [["Cs", "6c", 0, 0, 0.2608], ["K", "3a", 0, 0, 0], ["Np", "3b", 0, 0, 0.5], ["F", "18h", 0.1539, 0.8461, 0.5832]], "relaxed_in": "r²SCAN+U (U = 1 eV on Np)", "starting_structure": "a calculated one from the Alexandria database"}, "ground_state": {"method": "r²SCAN+U", "program": "dft", "energy_above_hull_meV_per_atom": 23, "magnetic_order": "ferromagnetic", "kind_of_order_is_decided_in_this_method": false}, "notes_on_the_results": {"notes": ["The highest energy at which Cs 5p holds most of the states is −9.88 eV, and the next band begins 3.15 eV above that. The highest energy at which K 3p holds most of the states is −13.78 eV, and the next band begins 3.50 eV above that.", "The rest of the states lies in shells that aren't named, such as most elements' outer s, or in no orbital, as between the atoms. At the conduction-band bottom it is so large that the named shells are a poor description. Most metals' empty p shells aren't projected on, so their neighbours' counts and shares take in part of that weight.", "The remaining notes are on the crystal's structure and ground state.", "The crystal's relaxation began in space group Fm-3m with 10 atoms in the primitive cell, and didn't keep that symmetry.", "The magnetic order is undecided, since the lowest states are too close to rank with confidence.", "The gap depends on the order: in r²SCAN+U and on the same k-points, another state, with opposed spins and no net moment, has a gap that is 0.06 eV wider.", "The electrons with a U may settle in several states, and this is the lowest that a search found in this cell. An order of f orbitals can distort a crystal far more here than it really does."]}, "run_times": {"this_property": ["r²SCAN+U single point with density of states (10 atoms, 5×5×5 k-mesh, 10×10×10 k-mesh for the density of states, spin-polarised): 27 s on 16 vCPUs (AMD EPYC)."]}}